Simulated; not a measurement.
{"property": "capture of carriers at a defect's level", "host": "polar orthorhombic HfO₂", "formula": "HfO2", "space_group": "Pca2_1", "defect": "F on a site of O", "symbol": "F_O", "level": "(0/-1)", "lies_on": "site 1 of O's 2 kinds (3 Hf at a mean 2.10 Å in the crystal)", "series": ["Capture at the levels of F_O in polar orthorhombic HfO₂", "Capture at the (0/-1) level of F_O in polar orthorhombic HfO₂, alone and with a neighbouring defect", "Capture at the (0/-1) level of defects on a site of O in polar orthorhombic HfO₂", "Capture at the (0/-1) level of F on an anion's site, in several hosts"], "method": "Every value is calculated by DFT, and not measured, in our plane-wave PAW DFT code. Each is under its method's name: the screened hybrid HSE06; DD-r²SCAN, which is r²SCAN with a share of 1/ε∞ = 0.212 of unscreened exact exchange; the middle-range hybrid HISS; or plain r²SCAN, whose gap is too narrow. The cell has 144 sites, on r²SCAN's lattice, with one mean-value k-point and smooth cutoffs centred on 510 eV (HSE06 and HISS) and 570 eV (DD-r²SCAN and r²SCAN). Each charge's start came from a search of many sites, shapes and spins in r²SCAN and HSE06, on an earlier build. HSE06 relaxed those starts. To find two states that a downhill path joins, one charge's structure is then given the other charge and relaxed. Each method relaxed both states at those spins, and followed each along the line through the minima, with closed shells kept unpolarised. Lower electronic states were searched for at both minima's structures, and not at the other points. The points take a looser SCF tolerance than the default, which moved a test's energy by under 0.2 meV. Where the carrier leaves its orbital on the defect, the difference of the two curves is extended as a straight line. Levels have Kumagai and Oba's correction (Phys. Rev. B 89, 195205), and count from that method's own band edges. The ions beyond the cell are added, as a second vibration that a point charge displaces, to the relaxation energies, Huang–Rhys factors, light, barriers and cross-sections. Cross-sections follow Alkauskas, Yan and Van de Walle (Phys. Rev. B 90, 075202), on each method's anharmonic curves. All take HSE06's electron–phonon coupling with the bands within 26 meV of the edge, uncorrected for the cell's charge, and a point charge's Sommerfeld factor at HSE06's harmonic mean mass. That analysis is by our own code. There is no spin–orbit coupling, dispersion term, vibrational entropy or narrowing of the gap by vibrations.", "lab_check": {"result": "This kind missed most of the marks that were set before it was compared with measurements. Only its levels passed. The figures are HSE06's, mostly for Si, Ge and GaN, and no gate oxide or silicon nitride was checked.", "levels": "Passed in HSE06 and DD-r²SCAN, and missed in the other two. 55 of 57 were found, and missed by 0.13 eV on average (10% of the gap), and by up to 0.67. DD-r²SCAN's missed by 0.13, HISS's by 0.18 and r²SCAN's by 0.28. Differences within a host missed by 0.14 eV, which is 90% of their mean size, though those over 0.2 eV had the right sign in 93% of pairs. The only three in oxides (Ga₂O₃ and ZnO) were all about 0.4 eV too shallow (34 to 71% of their depth). HSE06's gaps of GaN and AlN are 8% too narrow, and the other hybrids' 5 to 16% too wide. Oxides' gaps may be further off.", "relaxation_energies": "Missed. 20 were too large by 0.17 eV on average (53% of the measured mean), as an offset and not a factor, and the other hybrids' were larger still. In GaN about 0.07 eV of that comes from how the measured ones are defined. Changes within a host were good to 28%, and those over 0.1 eV had the right sign in 96% of pairs. Ten phonon energies were 37% too low, largely as they leave out the ions beyond the cell.", "light": "Missed. All 16 energies were too low, by 0.45 eV on average (17%; DD-r²SCAN's missed by 12% and HISS's by 11%) and by up to 1.3 in ZnO, though changes over 0.2 eV within a host all had the right sign. Ten widths in GaN were within 11% on average, but their order was unreliable.", "cross_sections": "Missed badly. 30 of 44 got a value. The 16 that release under three times their relaxation energy were off by a median factor of 10, and by up to 10⁵. The other 14 were off by a median factor of about 6,000, and by up to 10¹⁰ or more, nearly all too low, as were all 7 at attractive centres.", "barriers": "Missed. The cross-sections' own had a value for only 11, which missed by 0.02 eV on average, or as much as their size. Of the 16 classical barriers on the curves, 8 were under 0.1 eV, and the rest were 0.12 to 2.3 eV. So a high barrier or a small cross-section here doesn't show that the real capture is slow."}, "known_error": "A random sample, of 69 levels of 25 defects, was repeated in HSE06 in a cell about twice as large, at one k-point. In gaps over 2 eV the levels moved by 0.3% of the gap on average, the relaxation energies by 1.5% of their mean and the barriers by 5% of theirs. In narrower gaps those were 1.3%, 7% and 27%, the last mostly in a few cases. Cross-sections typically moved under twofold, but at worst by over 10⁵ (in Ge). By the later, fuller set of those repeats, about one in nine distances between the minima, and one in seven Huang–Rhys factors, moved by 10% or more. Searching 26 crossings in all coordinates changed their barriers by about 20% of their mean, and lowered 5 by over 0.1 eV. In a small cell, VASP's HSE06 repeated 172 sums of the two relaxation energies to 0.3% of their mean in the wider gaps, and to 0.5% in the narrower. In one more it ended in another electronic state, and was 55% higher. A barrier that rests on an extended curve is rough. Searching 61 defects again, with three times the random moves, found a lower state at 7 of their 183 stable charges (4%).", "definitions": "Q is the mass-weighted distance along the straight line from the higher charge's minimum (x = 0) to the lower's (x = 1). A charge's relaxation energy is its energy at the other's structure above its own minimum. Its phonon energy is from the cell's curvature along Q about that minimum, and its Huang–Rhys factor counts the phonons in its relaxation. A barrier on the curves is the least classical energy at which the two states meet, with the carrier at its band's edge. Tunnelling or a crossing off the line can make a real activation energy far lower, and a repulsive centre's field adds to it. Marcus's is (released − λ)²/4λ, for the mean relaxation energy λ, where the two are within twofold. A capture is inverted if it releases more than the final charge's relaxation energy. Light's energies are vertical ones, between the level and that band's edge. They're given where they lie in the gap and both charges keep the carrier on the defect, and don't show that it glows. A width is at half height, for a Gaussian. It takes one vibration along the line for all those in the cell, and so is narrower than they would give wherever soft and stiff ones both take part. A cross-section is for direct capture by many phonons alone, into one final structure, and is the coefficient over √(3kT/m), with the density-of-states mass. It leaves out capture through excited or hydrogen-like states, other vibrations, Auger capture and light, so a real one can be far larger. The carrier is taken to be in its band, though many oxides trap holes by themselves. A host's atom between the sites, with an empty site beside it, has sometimes just swung aside by about 1 Å, with its bonds whole. A small v is a vacancy.", "notes_with_values_in_HSE06_unless_they_name_another_method": ["Some of these results are doubtful; see the notes after them."], "band_gap_eV": {"HSE06": 6.09, "DD-r²SCAN": 6.87, "HISS": 6.97, "r²SCAN": 4.94}, "level_above_valence_band_eV": {"HSE06": 5.37, "DD-r²SCAN": 5.87, "HISS": 6.13, "r²SCAN": 4.58}, "distance_between_the_minima_u½Å": {"HSE06": 5.54, "DD-r²SCAN": 5.62, "HISS": 5.6, "r²SCAN": 5.5}, "longest_move_of_an_atom_Å": {"HSE06": 0.45, "DD-r²SCAN": 0.45, "HISS": 0.45, "r²SCAN": 0.47}, "part_of_each_relaxation_energy_from_ions_beyond_the_cell_eV": 0.29, "states": [{"charge": 0, "net_spin_μB": 1, "structure_in_HSE06": "One F lies on a 3-fold site of O, with 3 Hf at 2.12 to 2.35 Å and 5 O at 2.49 to 2.75 Å.", "relaxation_energy_eV": {"HSE06": 1.37, "DD-r²SCAN": 1.43, "HISS": 1.49, "r²SCAN": 1.27}, "phonon_energy_meV": {"HSE06": 19, "DD-r²SCAN": 19, "HISS": 20, "r²SCAN": 18}, "Huang_Rhys_factor": {"HSE06": 61.0, "DD-r²SCAN": 63.0, "HISS": 65.0, "r²SCAN": 57.0}}, {"charge": -1, "net_spin_μB": 0, "structure_in_HSE06": "One F lies on a 3-fold site of O, with 3 Hf at 2.11 to 2.39 Å and 4 O at 2.50 to 2.73 Å. Of the host's other atoms, these have drawn together: O–Hf from 3.25 to 2.40 Å.", "relaxation_energy_eV": {"HSE06": 0.96, "DD-r²SCAN": 1.02, "HISS": 1.09, "r²SCAN": 0.74}, "phonon_energy_meV": {"HSE06": 21, "DD-r²SCAN": 21, "HISS": 22, "r²SCAN": 20}, "Huang_Rhys_factor": {"HSE06": 36.0, "DD-r²SCAN": 38.0, "HISS": 40.0, "r²SCAN": 26.0}}], "electron_capture": {"reaction": "F_O(0) + e⁻ → F_O(-1)", "centre": "neutral", "energy_released_eV": {"HSE06": 0.72, "DD-r²SCAN": 1.01, "HISS": 0.84, "r²SCAN": 0.35}, "barrier_rests_on_an_extended_curve_in": "r²SCAN", "barrier_on_the_curves_eV": {"HSE06": 0.03, "DD-r²SCAN": 0.0, "HISS": 0.03, "r²SCAN": 0.1}, "Marcus's_barrier_eV": {"HSE06": 0.04, "DD-r²SCAN": 0.01, "HISS": 0.04, "r²SCAN": 0.11}, "absorbed_light_that_frees_the_carrier_eV": {"HSE06": 2.09, "DD-r²SCAN": 2.43, "HISS": 2.33, "r²SCAN": 1.63}, "doubts_on_the_cross_section": "A value over 2.2e-14 cm² passes what s-wave scattering allows at 300 K, so it only shows that the capture is very fast.", "direct_multiphonon_cross_section_at_300_K_cm²": {"HSE06": 1.3e-14, "DD-r²SCAN": 3.2e-14, "HISS": 1.3e-14, "r²SCAN": 8.3e-16}, "its_range_among_the_hybrids_in_decades": 0.4, "in_HSE06": {"coupling_eV_per_u½Å": 0.016, "coupling_taken_at": "F_O(-1)", "Sommerfeld_factor_at_300_K": 1.0, "coefficient_at_300_K_cm³_per_s": 1.1e-07, "cross_section_cm²": {"150 K": 1.7e-14, "450 K": 1.1e-14}, "its_activation_energy_near_300_K_eV": -0.01}}, "hole_capture": {"reaction": "F_O(-1) + h⁺ → F_O(0)", "centre": "attractive", "energy_released_eV": {"HSE06": 5.37, "DD-r²SCAN": 5.87, "HISS": 6.13, "r²SCAN": 4.58}, "barrier_on_the_curves_eV": {"HSE06": "over 2.5", "DD-r²SCAN": "over 2.5", "HISS": "over 2.5", "r²SCAN": "over 2.5"}, "Marcus's_barrier_eV": {"HSE06": "over 2.5", "DD-r²SCAN": "over 2.5", "HISS": "over 2.5", "r²SCAN": "over 2.5"}, "emitted_light_eV": {"HSE06": 4.0, "DD-r²SCAN": 4.44, "HISS": 4.64, "r²SCAN": 3.31}, "its_width_at_0_K_eV": {"HSE06": 0.48, "DD-r²SCAN": 0.48, "HISS": 0.49, "r²SCAN": 0.47}, "doubts_on_the_cross_section": "In HSE06 the capture releases over three times its relaxation energy, where one vibration gives far too little, and other routes usually take over. An attractive centre often captures much faster through its hydrogen-like states.", "direct_multiphonon_cross_section_at_300_K_cm²": {"HSE06": "under 1e-24", "DD-r²SCAN": "under 1e-24", "HISS": "under 1e-24", "r²SCAN": "under 1e-24"}, "in_HSE06": {"coupling_eV_per_u½Å": 0.015, "coupling_taken_at": "F_O(0)", "Sommerfeld_factor_at_300_K": 10.0}}, "agreement_between_methods": {"the_level_lies": {"in the gap's upper half": "HSE06, DD-r²SCAN, HISS and r²SCAN"}, "the_lower_barrier_on_the_curves_is": {"the electron's": "HSE06, DD-r²SCAN, HISS and r²SCAN"}, "the_electron's_capture_is": {"not inverted": "HSE06, DD-r²SCAN, HISS and r²SCAN"}, "the_hole's_capture_is": {"inverted": "HSE06, DD-r²SCAN, HISS and r²SCAN"}, "range_of_λ_among_the_hybrids_as_percent_of_its_mean": 10}, "atoms_in_HSE06": {"orbital_that_takes_the_carrier": "By Löwdin's projections at x = 0.5 and one k-point, which can make like atoms differ, it has 29% on Hf3 (mostly d), 24% on Hf4 (mostly d), 8% on Hf6 (mostly d) and 8% on Hf5 (mostly d), and 8% on the half of the atoms that is furthest from the defect.", "bonds_and_near_distances_that_change_most_Å_from_0_to_-1": ["O7–Hf7 2.988 → 2.395", "Hf5–O10 2.280 → 2.501", "O8–Hf4 2.370 → 2.570", "O9–Hf5 2.127 → 2.310", "Hf3–Hf4 3.18 → 3.04", "O12–Hf7 2.155 → 2.268", "O11–Hf7 2.248 → 2.319"], "columns": "atom | place at x = 0, in Å from the defect's middle | move to x = 1, in Å | moments at x = 0 and 1, in μB | Bader charges likewise", "nearest_atoms": ["F1 | 0.00 0.00 0.00 | 0.01 0.01 0.05 | 0.01 0.00 | -0.83 -0.83", "Hf1 | 0.92 -1.77 0.74 | 0.01 0.00 -0.01 | 0.00 0.00 | 2.79 2.79", "Hf2 | -1.86 1.09 0.73 | 0.01 0.00 -0.01 | 0.00 0.00 | 2.78 2.78", "Hf3 | 0.51 1.13 -2.00 | 0.00 -0.04 -0.03 | 0.32 0.00 | 2.52 2.30", "O1 | -0.74 2.31 -0.56 | 0.01 0.00 -0.01 | 0.00 0.00 | -1.40 -1.40", "O2 | 2.56 -0.66 -0.03 | 0.04 -0.03 0.05 | 0.00 0.00 | -1.38 -1.38", "O3 | -2.60 -0.63 -0.02 | 0.00 -0.03 0.05 | 0.00 0.00 | -1.38 -1.38", "O4 | -0.69 -2.60 -0.55 | 0.00 -0.01 0.00 | 0.00 0.00 | -1.40 -1.40", "O5 | -1.22 0.03 2.46 | -0.01 0.01 0.01 | 0.00 0.00 | -1.39 -1.39", "O6 | 1.38 -0.65 -2.56 | -0.01 -0.07 0.18 | 0.01 0.00 | -1.39 -1.39", "Hf4 | -1.68 1.03 -4.30 | 0.12 -0.07 0.03 | 0.22 0.00 | 2.63 2.37", "Hf5 | 0.85 -1.65 -4.36 | -0.04 0.21 0.11 | 0.01 0.00 | 2.78 2.60", "O7 | -0.08 -0.09 -5.26 | -0.24 -0.22 -0.32 | 0.05 0.00 | -1.40 -1.41", "Hf6 | 0.85 3.36 -4.37 | 0.00 -0.04 -0.01 | 0.09 0.00 | 2.73 2.73", "O8 | -3.35 2.05 -5.64 | -0.04 0.03 -0.05 | 0.00 0.00 | -1.40 -1.39", "O9 | 1.89 -3.00 -5.63 | -0.01 0.05 0.00 | 0.00 0.00 | -1.40 -1.41", "O10 | -0.75 -2.68 -5.62 | -0.05 -0.09 0.00 | 0.00 0.00 | -1.39 -1.37", "O11 | -3.36 -3.00 -5.62 | -0.02 0.02 0.02 | 0.00 0.00 | -1.40 -1.39", "Hf7 | -2.09 -1.62 -6.86 | 0.09 0.09 0.09 | 0.01 0.00 | 2.79 2.79", "O12 | -3.14 -2.99 -8.15 | 0.03 0.02 0.02 | 0.00 0.00 | -1.40 -1.40"]}, "curves_in_HSE06": {"columns": "x | Q in u½Å | the cell's energy in eV above its own minimum, of F_O(0) | of F_O(-1). Brackets mark a point that the curve leaves out, as one charge's electrons are changing their state there or before it, and a dash one that wasn't obtained.", "points": ["-1.20 | -6.66 | 2.575 | –", "-0.91 | -5.02 | 1.411 | (2.188)", "-0.62 | -3.46 | 0.628 | (1.467)", "-0.35 | -1.96 | 0.184 | (1.014)", "0.00 | 0.00 | 0.000 | 0.671", "0.25 | 1.38 | 0.074 | 0.478", "0.50 | 2.77 | 0.274 | 0.270", "0.75 | 4.15 | 0.595 | 0.084", "1.00 | 5.54 | 1.073 | 0.000", "1.34 | 7.43 | 2.097 | 0.231", "1.53 | 8.49 | 2.942 | 0.635", "1.75 | 9.71 | 4.251 | 1.446", "1.96 | 10.84 | 5.916 | 2.661"]}, "repeats": {"HSE06_in_96_sites_at_one_k_point": {"note": "A relaxation energy is a rough one, from an extended curve.", "level_above_valence_band_eV": 5.34, "distance_u½Å": 5.49, "relaxation_energies_eV": [1.35, 1.07], "barriers_eV": {"electron": 0.04, "hole": "over 2.5"}}, "HSE06_in_312_sites_at_one_k_point": {"level_above_valence_band_eV": 5.37, "distance_u½Å": 5.78, "relaxation_energies_eV": [1.38, 0.96], "barriers_eV": {"electron": 0.04, "hole": "over 2.5"}, "cross_sections_at_300_K_cm²": {"electron": 5.6e-15, "hole": "under 1e-24"}}}, "host_crystal": {"primitive_cell_Å": ["0.0000 5.0301 0.0000", "0.0000 0.0000 5.0588", "5.2461 0.0000 0.0000"], "supercell_matrix": [[-2, 1, -1], [1, -2, -1], [-1, -2, 1]], "nearest_image_Å": 12.4, "means_over_directions_in_r²SCAN": {"optical_permittivity": 4.71, "static_permittivity": 21.6, "mean_longitudinal_optical_phonon_meV": 81}, "masses_of_one_band_and_valley_in_HSE06": {"electron": {"density_of_states": 1.9, "harmonic_mean": 1.8}, "hole": {"density_of_states": 3.5, "harmonic_mean": 1.9}}}, "notes_on_the_results": {"notes_with_values_in_HSE06_unless_they_name_another_method": ["This F_O(0) lies 0.02 eV above the lowest that was found at that charge. The level between the two charges' lowest states is at 5.39 eV from the valence band's edge.", "F_O(0) is never the lowest charge (a negative U), by at least 0.13 eV: +1 and -1 are equal at 5.52 eV from the valence band's edge.", "In r²SCAN the relaxation energy of F_O(-1) is from a calculated point that the curves leave out, where the carrier has partly spread. The extended curve passes above it, at 0.81 eV, since the spreading lowers that point and the extension can overshoot, so the electron's barrier is rough."]}, "run_times": ["HSE06 relaxation and search for lower electronic states in our DFT code, 3 runs (144 atoms): 36 to 39 s each on one H200.", "HSE06 in our DFT code: both charges' relaxations, the points of both curves, and the searches for lower electronic states, 3 runs (96 to 312 atoms): 160 to 1,226 s each on one H200.", "HSE06 relaxation of the perfect supercell, and band edges in the primitive cell, in our DFT code, 3 runs (96 to 312 atoms): 12 to 32 s each on one H200.", "HSE06 electron–phonon couplings with the band edges in our DFT code (144 atoms): 189 s on one H200.", "DD-r²SCAN in our DFT code: both charges' relaxations, the points of both curves, and the searches for lower electronic states (144 atoms): 368 s on one H200.", "DD-r²SCAN relaxation of the perfect supercell, and band edges in the primitive cell, in our DFT code (144 atoms): 18 s on one H200.", "HISS in our DFT code: both charges' relaxations, the points of both curves, and the searches for lower electronic states (144 atoms): 353 s on one H200.", "HISS relaxation of the perfect supercell, and band edges in the primitive cell, in our DFT code (144 atoms): 46 s on one H200.", "r²SCAN in our DFT code: both charges' relaxations, the points of both curves, and the searches for lower electronic states (144 atoms): 1,090 s on 32 vCPUs (AMD EPYC).", "r²SCAN relaxation of the perfect supercell, and band edges in the primitive cell, in our DFT code (144 atoms): 24 s on 32 vCPUs (AMD EPYC).", "HSE06 electron–phonon couplings with the band edges in our DFT code (312 atoms): 433 s on one H100.", "two points in the RPA on HSE06's orbitals in our DFT code, in the small cell, 2 runs (96 atoms): 278 to 404 s each on one H200."]}